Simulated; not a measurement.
{"formula": "SrTiO3", "space_group": "Pm-3m", "property": "surface energy and band edges", "of": {"face": "(1 0 0)", "termination": "half a plane of TiO2, with SrO at 1.95 Å beneath it as cut"}, "method": {"name": "r²SCAN on a slab, with HSE06 for the band edges that are marked so", "program": "dft", "known_error": "In our tests on ten faces, ionisation energies were on average 0.4 eV off in HSE06 and 0.8 in r²SCAN, and up to 1.1 and 1.7 too low (MgO), and seven faces' affinities 0.3 and 0.4 eV off on average, and up to 0.9 and 1.2; the surface energy is untested."}, "notes": ["The cut leaves half of one plane on each side, and a face that ends in a whole plane can have very different values.", "The cut breaks 26.2 Sr–O (2.76 Å) and 13.1 Ti–O (1.95 Å) bonds per nm², for the two new faces together.", "The slab is bare and stoichiometric. A learned potential (PET-OMat) chose its cut and starting positions, from which r²SCAN relaxed it, with its middle held. A reconstruction may have been missed.", "The remaining notes are on the crystal's structure and ground state.", "The gap in r²SCAN is typically 20 to 30% too narrow, by our tests."], "values": {"surface_energy_J_per_m2": 1.38, "ionisation_energy_eV": 5.83, "electron_affinity_eV": 3.57, "ionisation_energy_hse06_eV": 6.46, "electron_affinity_hse06_eV": 3.13, "gap_at_face_eV": 2.26, "tensile_surface_stress_averaged_over_directions_N_per_m": 1.8, "outer_atoms_move_out_from_slab_middle_A": {"Ti": -0.11, "O": {"least": -0.2, "greatest": 0.12}}}, "measured": ["Measured on SrTiO3 (Pm-3m): electron affinity 3.9 eV.", "Measured on SrTiO3 (cubic perovskite, Pm-3m): ionisation energy 7.5 eV ((001) face, photoelectron spectroscopy)."], "structure": {"cell": {"a": 3.907}, "sites": [["Sr", "1a", 0, 0, 0], ["Ti", "1b", 0.5, 0.5, 0.5], ["O", "3c", 0, 0.5, 0.5]], "relaxed_in": "r²SCAN", "starting_structure": "a measured one from the Crystallography Open Database", "slab": {"atoms": 60, "thickness_A": 23.4, "surface_cell": {"a": 3.91, "b": 7.81, "gamma": 90.0}}}, "ground_state": {"method": "r²SCAN", "program": "dft", "energy_above_hull_meV_per_atom": 0, "magnetic_order": "none"}, "notes_on_the_results": {"notes": ["Another cut of this face gives 1.25 J/m², as the mean of its two sides."]}, "run_times": {"this_property": ["The learned potential PET-OMat, first guess at the structure, which DFT may not use (5 atoms): 10 s on 4 vCPUs (AMD EPYC).", "The learned potential PET-OMat, screening and relaxations of candidate slabs, 3 runs (at most 128 atoms): from 1.7 min (1 face) to 3.1 min (7 faces) on 16 vCPUs, summing to 6.6 min.", "r²SCAN single point, 12 runs: from 2 s (5 atoms, 216 k-points) to 3.7 min (40 atoms, 18 k-points, cell with vacuum) on 4 vCPUs, summing to 10 min.", "r²SCAN single point, 5 runs (cell with vacuum): from 16 s (60 atoms, 4 k-points) to 4.2 min (90 atoms, 9 k-points) on 16 vCPUs, summing to 6.2 min.", "r²SCAN relaxation in a fixed cell (20 atoms, 25 k-points, cell with vacuum, 5 steps): 31 s on 4 vCPUs (AMD EPYC).", "r²SCAN relaxation in a fixed cell, 7 runs (cell with vacuum): from 24 s (30 atoms, 25 k-points, 5 steps) to 23 min (90 atoms, 6 k-points, 10 steps) on 16 vCPUs, summing to 43 min.", "r²SCAN single point with band energies, 4 runs (cell with vacuum): from 44 s (30 atoms, 36 k-points, bands at 23 k-points) to 9.0 min (90 atoms, 9 k-points, bands at 16 k-points) on 16 vCPUs, summing to 16 min.", "r²SCAN single point with band energies, 2 runs (5 atoms, bands at 1 k-point): 4 s (128 k-points) and 4 s (108 k-points) on 4 vCPUs (Intel Xeon).", "HSE06 single point, 5 runs: from 3 s (5 atoms, 128 k-points) to 70 min (60 atoms, 4 k-points, cell with vacuum) on 16 vCPUs, summing to 83 min.", "Together these used 42 vCPU-hours.", "These runs were for 4 cuts of its faces together."]}}